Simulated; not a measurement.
{"formula": "Ba", "space_group": "Im-3m", "property": "the bulk modulus, at the volume where the RPA's energy is least", "method": {"name": "the RPA on the bulk modulus, starting from the crystal as relaxed in r²SCAN", "program": "our DFT code", "by_quantity": ["bulk modulus: RPA"], "in_general": "Exact exchange plus correlation in the random-phase approximation (RPA), on r²SCAN's orbitals, at five volumes, without vibrations. The ground state's own method gives the curve's shape. Against measurements listed by Goldzak et al. (2022) and Levämäki et al. (2014), it missed on average by 2% for seven simple insulators, 4% for ten nonmagnetic transition metals and 7% for five soft metals. r²SCAN missed by 3, 8 and 6%. VASP gives the exchange and correlation energies, or our DFT code for a soft metal, and in a check the other repeats them. Our own scripts choose the cells, combine and extrapolate the runs, and fit the curve.", "caveats": ["The error is judged from the energies' scatter and their changes with the settings, and from the error of the volume, on which a modulus depends steeply. It leaves out the RPA's own error."]}, "notes": ["Our DFT code calculated the energy by the RPA, with exact exchange, on r²SCAN's orbitals, at 53.26, 58.86, 65.05, 71.89 and 79.45 Å³ per atom.", "The error is judged from the energies' scatter and their changes with the settings, and from the error of the volume, on which a modulus depends steeply. It leaves out the RPA's own error. The calculations went as far as 512 k-points."], "structure": {"cell": {"a": 5.067}, "sites": [["Ba", "2a", 0, 0, 0]], "relaxed_in": "r²SCAN", "starting_structure": "a measured one from the Crystallography Open Database"}, "values": {"bulk_modulus_by_the_RPA_in_GPa": 10}, "notes_on_the_results": {"notes": ["Bulk modulus by the RPA: 10 ± 1 GPa, at zero pressure and without vibrations. That is at 61.78 Å³ per atom, where its energy is least.", "From the same cells r²SCAN gives 8 GPa, at its own 65.05 Å³ per atom, and 10 at the RPA's volume.", "At those volumes the RPA's energy lies 38, 0, 1, 37 and 105 meV per atom above the lowest of them, and r²SCAN's figures are 71, 17, 0, 17 and 64.", "r²SCAN's curve is scaled and tilted to fit the RPA's energies, which scatter about it by 0.2 meV per atom. The symmetry is kept, so nothing here tests whether the crystal is stable."], "on_the_method": {"uncertainty_of_the_calculation": {"bulk modulus": "0.51 GPa"}}}, "run_times": {"this_calculation": ["Our DFT code, r²SCAN relaxation in a fixed cell, 5 runs (1 atom, 15×15×15 k-mesh, 1 step): 2 to 3 s each on 4 vCPUs (AMD EPYC), summing to 12 s.", "Our DFT code, RPA@r²SCAN total energy at reduced cutoffs with its ground state, 10 runs (1 atom, 200 eV response cutoff): from 3.2 min (6×6×6 k-mesh, 134 empty bands) to 33 min (8×8×8 k-mesh, 134 empty bands) on 16 vCPUs, summing to 2.1 h.", "Our DFT code, r²SCAN single point, 5 runs (1 atom, 800 eV cutoff): from 4 s (21×21×21 k-mesh) to 8 s (24×24×24 k-mesh) on 4 vCPUs (AMD EPYC), summing to 27 s.", "Our DFT code, RPA@r²SCAN total energy with its ground state, 3 runs (1 atom, 6×6×6 k-mesh, 400 eV response cutoff): from 4.3 min (342 empty bands) to 14 min (418 empty bands) on 16 vCPUs, summing to 24 min.", "Our DFT code, RPA@r²SCAN total energy with its ground state, 2 runs (1 atom, 6×6×6 k-mesh, 400 eV response cutoff): 9.6 min (462 empty bands) and 9.8 min (510 empty bands) on 32 vCPUs.", "Together these used 51 vCPU-hours."]}}